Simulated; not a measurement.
{"formula": "Ca2Au4ZnGe3", "space_group": "P-4m2", "property": "relaxed structure and formation energy", "method": {"name": "r²SCAN", "program": "our DFT code", "known_error": "On alloys and other crystals with few anions or none in our tests, it missed measured formation enthalpies by 0.05 eV per atom and volumes by 1.5% on average. Its competing phases and elements may have used any of our builds. Put on one zero, their energies agreed within 0.13 meV per atom in nine of ten, but about one magnetic run in fifty ended in another state."}, "notes": ["A learned potential took the relaxation's first steps, and DFT finished it. No distortion of lower symmetry was looked for, except any that an order of spins or orbitals brings, so the crystal may be unstable against one.", "The values with spin–orbit coupling rest on a further run, with no atom moved. All the others leave it out. In our tests on six compounds, our DFT code and VASP differed by 0.01 eV per atom on average in the coupling's effect on the formation energy.", "The hull is built from a list of measured and predicted phases of these elements, in the same method. Most of those were relaxed by a learned potential and then loosely by DFT, which in a few left the potential's cell as it was.", "In our tests the cohesive energies of 22 transition metals missed by 0.4 eV per atom on average, and a compound carries its elements' errors in proportion.", "The states at the Fermi level are averaged over about 0.1 eV.", "A label such as Au1 counts that element's sites, in the structure's order.", "The formation energy is relative to fcc Ca, fcc Au, hcp Zn and diamond Ge.", "Our list of phases has no other structure of this formula, so none was compared."], "values": {"formation_energy_eV_per_atom": -0.492, "energy_above_hull_meV_per_atom": 45, "cohesive_energy_eV_per_atom": 3.59, "band_gap_eV": 0.0, "states_at_fermi_level_per_eV_per_atom": 0.39, "unenhanced_sommerfeld_coefficient_mJ_per_K2_per_mol_of_atoms": 0.91, "density_g_per_cm3": 9.45, "volume_Å3_per_atom": 20.23, "magnetic_order": "none", "formation_energy_with_spin_orbit_eV_per_atom": -0.512, "band_gap_with_spin_orbit_eV": 0.0, "states_at_fermi_level_with_spin_orbit_per_eV_per_atom": 0.39, "dimensions_of_bonding": 3, "is_polar": false, "nearest_neighbours_Å": {"Au–Ge": 2.48, "Au–Zn": 2.59, "Ca–Ge": 3.28}, "neighbours": {"Ca": "6 Ge (4 at 3.28 and 2 at 3.50 Å), 8 Au (4 at 3.34 and 4 at 3.41 Å) and 2 Zn at 3.50 Å [1 more Ge at 4.08 Å]", "Au1 and Au2": "4 Ge at 2.62 Å, 4 Au at 3.07 Å and 4 Ca at 3.41 Å", "Au3": "3 Ge (1 at 2.48 and 2 at 2.59 Å), 2 Zn at 2.59 Å and 4 Ca at 3.34 Å", "Zn": "4 Au at 2.59 Å, 4 Ge at 3.07 Å and 4 Ca at 3.50 Å [distorted cuboctahedron]", "Ge1": "4 Au at 2.59 Å, 4 Zn at 3.07 Å and 4 Ca at 3.50 Å [distorted cuboctahedron]", "Ge2": "5 Au (1 at 2.48 and 4 at 2.62 Å) and 4 Ca at 3.28 Å"}, "lowest_mixture_of_other_formulas": [{"formula": "CaAuGe", "space_group": "Pnma", "share_of_atoms": 0.42, "formation_energy_eV_per_atom": -0.788, "structure_is_from": "the Materials Project"}, {"formula": "Ca2Au9Zn3", "space_group": "C2/c", "share_of_atoms": 0.28, "formation_energy_eV_per_atom": -0.488, "structure_is_from": "Alexandria"}, {"formula": "Ge", "share_of_atoms": 0.16}, {"formula": "CaAu4Zn2", "space_group": "I4/mmm", "share_of_atoms": 0.14, "formation_energy_eV_per_atom": -0.497, "structure_is_by_analogy": true}], "energy_above_that_mixture_meV_per_atom": 45}, "structure": {"cell": {"a": 4.342, "c": 10.734}, "sites": [["Ca", "2g", 0, 0.5, 0.2444], ["Au", "1a", 0, 0, 0], ["Au", "1b", 0.5, 0.5, 0], ["Au", "2g", 0, 0.5, 0.6324], ["Zn", "1c", 0.5, 0.5, 0.5], ["Ge", "1d", 0, 0, 0.5], ["Ge", "2g", 0, 0.5, 0.8639]], "relaxed_in": "r²SCAN", "before_relaxation": {"source": "a calculated one from the Alexandria database", "space_group": "P-4m2", "cell": {"a": 4.376, "c": 10.947}, "sites": [["Ca", "2g", 0, 0.5, 0.2431], ["Au", "1a", 0, 0, 0], ["Au", "1b", 0.5, 0.5, 0], ["Au", "2g", 0, 0.5, 0.6345], ["Zn", "1c", 0.5, 0.5, 0.5], ["Ge", "1d", 0, 0, 0.5], ["Ge", "2g", 0, 0.5, 0.8638]]}}, "notes_on_the_results": {"notes": ["No lower state came from starting with parallel spins."]}, "run_times": {"relaxation_and_ground_state": ["The learned potential PET-MAD, first guess at the structure, which DFT may not use (10 atoms): 12 s on 4 vCPUs (AMD EPYC).", "Our DFT code, r²SCAN single point, 5 runs (10 atoms): from 28 s (64 k-points, spin-polarised) to 45 s (432 k-points) on 4 vCPUs (Intel Xeon), summing to 2.7 min.", "Our DFT code, r²SCAN relaxation (10 atoms, 196 k-points, 5 steps): 8 s on 16 vCPUs (AMD EPYC).", "Our DFT code, r²SCAN single point with band energies (10 atoms, 256 k-points, bands at 121 k-points): 12 s on 16 vCPUs (AMD EPYC).", "Our DFT code, r²SCAN single point with density of states (10 atoms, 147 k-points, 1,176-point k-mesh for the density of states): 17 s on 16 vCPUs (Intel Xeon).", "Our DFT code, r²SCAN+SOC single point with density of states (10 atoms, 147 k-points, 1,176-point k-mesh for the density of states): 33 s on 16 vCPUs (AMD EPYC).", "Together these used 30 vCPU-minutes."]}}